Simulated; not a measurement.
{"material": "amorphous Be₀.₆Zr₀.₄O₁.₄ on InP", "family": "amorphous insulators on silicon, germanium and other cubic channels", "design": {"channel": "InP", "host": "Be", "guest": "Zr", "share": 0.4, "nitrogen": 0}, "what": "one cell of amorphous Be₀.₆Zr₀.₄O₁.₄", "formula": "Be30Zr20O70", "method": "Quenched from the melt with the learned potential PET-MAD, which also gave the vibrations, and relaxed with its cell in r²SCAN (our DFT code). The gap with vibrations is from one snapshot, so its difference from the gap at rest is noisy. A gap is at Γ. It passes over one filled level for every 20 anions, and up to as many empty ones that are spread over fewer than ten atoms. The optical permittivity is from r²SCAN in VASP.", "check_against_measurements": {"summary": "This method failed its check, against internal photoemission from one group on 12 channels and photoemission from seven groups on silicon. Between channels, a change in the insulator's conduction edge over the channel's valence edge was 0.68 eV off (root mean square), where 0.5 was allowed and predicting no change gives 0.70. A change of insulator was 0.69 eV off for electrons, against 0.64, and 0.87 for holes, against 0.92. Without silica, both were about twice as far off as predicting no change. Against internal photoemission, the conduction edges of insulators other than silica lay 0.5 eV too low on silicon, on average, and 0.5 eV too high on germanium. Barriers for holes were 0.7 eV too high on average, and Al₂O₃'s and HfO₂'s on silicon 0.9 to 2.3 eV too high. Nine of the alloy channels weren't compared, SiGe among them. The channel's gap, which the barrier for electrons subtracts, is unchecked, as are the density, the permittivity and the bonds.", "properties": {}}, "caveats": ["By our own rule, a cell is partly crystallised if its cations' strongest Bragg peak is over half a perfect crystal's. Glassy ones have 0.15 to 0.4 of it, and some lie between.", "The hybrid's gaps of these glasses can miss those of real films by about 2 eV either way. Silica's is 9.9 eV against a measured 8.9 (Afanas'ev and Stesmans, 2000)."], "quench_ps": 15.0, "partly_crystallised": false, "density_g_cm3": 4.087, "optical_permittivity_zz": 3.739, "gap_ev": {"r2scan": 4.524, "hse06": 5.694, "dielectric_dependent_pbe0": 6.645, "dielectric_dependent_pbe0_with_vibrations": 6.426}, "cations": {"Be": {"anions_around": 3.533, "median_bond_angstrom": 1.6}, "Zr": {"anions_around": 6.55, "median_bond_angstrom": 2.144}}, "largest_force_left_ev_angstrom": 0.043, "structure_from_learned_potential": {"lattice_angstrom": [[10.902, 0.0, 0.0], [0.0, 10.902, 0.0], [0.0, 0.0, 10.902]], "sites_fractional": [["Be", 0.1394, 0.0129, 0.4656], ["O", 0.5974, 0.0655, 0.6431], ["Be", 0.4976, 0.6368, 0.3108], ["O", 0.7637, 0.0136, 0.8485], ["O", 0.8607, 0.0601, 0.4954], ["O", 0.0157, 0.3814, 0.6048], ["O", 0.789, 0.6627, 0.489], ["Be", 0.5994, 0.1276, 0.1897], ["O", 0.9171, 0.6771, 0.6702], ["Be", 0.4602, 0.7897, 0.0023], ["O", 0.1418, 0.5505, 0.7949], ["Zr", 0.1144, 0.1811, 0.0113], ["O", 0.4963, 0.132, 0.8483], ["O", 0.7182, 0.2452, 0.9289], ["Zr", 0.3631, 0.295, 0.8354], ["O", 0.9402, 0.7198, 0.9687], ["O", 0.7396, 0.8511, 0.1268], ["O", 0.3253, 0.4299, 0.1599], ["O", 0.4498, 0.8774, 0.8855], ["O", 0.2338, 0.5404, 0.4578], ["O", 0.5507, 0.1016, 0.0588], ["O", 0.6933, 0.7779, 0.8841], ["O", 0.2731, 0.3865, 0.6598], ["O", 0.1333, 0.2049, 0.202], ["O", 0.3369, 0.2933, 0.399], ["Be", 0.7776, 0.1592, 0.8407], ["Zr", 0.9496, 0.342, 0.2462], ["O", 0.9514, 0.9998, 0.0938], ["Be", 0.8751, 0.1191, 0.1502], ["Be", 0.5116, 0.7529, 0.5157], ["Zr", 0.1899, 0.3218, 0.4984], ["Zr", 0.333, 0.2474, 0.2263], ["Zr", 0.4919, 0.4793, 0.0719], ["O", 0.4865, 0.6535, 0.9852], ["Zr", 0.3991, 0.9073, 0.2993], ["O", 0.9017, 0.7138, 0.2608], ["Be", 0.105, 0.5344, 0.3854], ["Be", 0.4974, 0.6569, 0.6894], ["O", 0.4159, 0.8644, 0.1097], ["O", 0.5835, 0.7115, 0.3921], ["O", 0.3219, 0.9112, 0.6859], ["Be", 0.3518, 0.9232, 0.5496], ["Be", 0.6347, 0.636, 0.9051], ["O", 0.1145, 0.8293, 0.1229], ["Zr", 0.9017, 0.0213, 0.6792], ["O", 0.9413, 0.4873, 0.127], ["O", 0.3091, 0.2078, 0.0169], ["O", 0.6811, 0.1791, 0.4184], ["Be", 0.2705, 0.6258, 0.347], ["O", 0.2691, 0.153, 0.758], ["Be", 0.9085, 0.6981, 0.4039], ["O", 0.0786, 0.0045, 0.6091], ["O", 0.5711, 0.7742, 0.6553], ["O", 0.0379, 0.1341, 0.8386], ["Be", 0.4284, 0.5888, 0.863], ["Be", 0.3361, 0.8162, 0.7969], ["Be", 0.834, 0.7689, 0.584], ["Zr", 0.8375, 0.8806, 0.9685], ["Be", 0.918, 0.9413, 0.4094], ["Be", 0.7064, 0.9665, 0.2176], ["O", 0.6607, 0.4808, 0.4658], ["O", 0.4797, 0.8979, 0.4837], ["Be", 0.0623, 0.1261, 0.3154], ["Be", 0.2238, 0.5236, 0.1499], ["Be", 0.6108, 0.4318, 0.7275], ["O", 0.086, 0.3954, 0.3566], ["O", 0.9474, 0.8183, 0.4891], ["O", 0.1446, 0.7201, 0.6305], ["O", 0.7571, 0.3632, 0.1955], ["O", 0.163, 0.5662, 0.0323], ["O", 0.5429, 0.5152, 0.2486], ["O", 0.4324, 0.6329, 0.5615], ["O", 0.2674, 0.9484, 0.4391], ["O", 0.7462, 0.4365, 0.688], ["O", 0.1974, 0.0089, 0.9767], ["O", 0.9198, 0.1636, 0.2932], ["O", 0.5227, 0.3167, 0.7187], ["O", 0.9764, 0.8963, 0.8091], ["Zr", 0.2676, 0.577, 0.6401], ["Be", 0.5451, 0.1756, 0.7185], ["O", 0.7388, 0.0949, 0.1708], ["Zr", 0.0431, 0.7045, 0.8008], ["Zr", 0.0049, 0.3179, 0.7745], ["Zr", 0.8466, 0.4795, 0.5535], ["O", 0.7843, 0.9104, 0.341], ["O", 0.3412, 0.0585, 0.2063], ["Zr", 0.6596, 0.0045, 0.4692], ["Zr", 0.3961, 0.0318, 0.0116], ["O", 0.5239, 0.2501, 0.2347], ["O", 0.0445, 0.9755, 0.3287], ["O", 0.3479, 0.4772, 0.9033], ["O", 0.1502, 0.3385, 0.9056], ["O", 0.1266, 0.1581, 0.4435], ["O", 0.6779, 0.5302, 0.9966], ["O", 0.9149, 0.4335, 0.8722], ["O", 0.5604, 0.5605, 0.7857], ["O", 0.7642, 0.8925, 0.6286], ["Be", 0.1961, 0.4868, 0.9147], ["Be", 0.8338, 0.1843, 0.4159], ["O", 0.1999, 0.8153, 0.8697], ["O", 0.51, 0.3292, 0.9795], ["Zr", 0.6464, 0.3528, 0.3364], ["O", 0.8521, 0.196, 0.7257], ["Be", 0.0401, 0.9329, 0.1889], ["O", 0.3724, 0.7079, 0.3031], ["Be", 0.6675, 0.6175, 0.4441], ["Be", 0.1693, 0.8713, 0.0003], ["Zr", 0.8019, 0.3963, 0.0073], ["Be", 0.7997, 0.805, 0.2444], ["O", 0.3707, 0.68, 0.7713], ["O", 0.0008, 0.5993, 0.456], ["O", 0.1592, 0.5985, 0.258], ["O", 0.8446, 0.3403, 0.4175], ["O", 0.9351, 0.2435, 0.0714], ["Be", 0.5802, 0.2036, 0.9582], ["Zr", 0.6107, 0.909, 0.766], ["O", 0.5718, 0.9943, 0.2874], ["Zr", 0.1721, 0.0003, 0.7689], ["Be", 0.0256, 0.7095, 0.5553], ["Zr", 0.0225, 0.6542, 0.1245]]}, "structure_after_r2scan": {"lattice_angstrom": [[11.091, -0.124, 0.411], [-0.124, 10.732, -0.035], [0.411, -0.035, 10.989]], "sites_fractional": [["Be", 0.1504, 0.03, 0.4827], ["O", 0.6003, 0.061, 0.6457], ["Be", 0.5065, 0.6373, 0.3264], ["O", 0.7644, 0.0141, 0.8521], ["O", 0.8596, 0.0612, 0.4953], ["O", 0.0004, 0.3836, 0.5968], ["O", 0.7897, 0.6618, 0.4979], ["Be", 0.6001, 0.124, 0.1891], ["O", 0.9158, 0.6772, 0.6725], ["Be", 0.4471, 0.7816, 0.0043], ["O", 0.1335, 0.546, 0.7987], ["Zr", 0.1131, 0.1811, 0.013], ["O", 0.507, 0.1266, 0.8562], ["O", 0.7211, 0.2482, 0.9327], ["Zr", 0.3694, 0.2883, 0.8519], ["O", 0.9416, 0.7182, 0.9734], ["O", 0.7459, 0.8412, 0.1329], ["O", 0.3348, 0.4412, 0.1574], ["O", 0.4419, 0.8709, 0.8886], ["O", 0.2279, 0.5407, 0.4537], ["O", 0.5472, 0.1016, 0.064], ["O", 0.6933, 0.7745, 0.8816], ["O", 0.2243, 0.3776, 0.6482], ["O", 0.13, 0.2054, 0.1982], ["O", 0.322, 0.2963, 0.3888], ["Be", 0.7873, 0.1614, 0.8442], ["Zr", 0.9451, 0.3434, 0.241], ["O", 0.9518, 0.0005, 0.0814], ["Be", 0.8736, 0.118, 0.145], ["Be", 0.5094, 0.7547, 0.5196], ["Zr", 0.1672, 0.3309, 0.4798], ["Zr", 0.3393, 0.2509, 0.2188], ["Zr", 0.5117, 0.4874, 0.0846], ["O", 0.4626, 0.6416, 0.994], ["Zr", 0.4003, 0.9104, 0.3019], ["O", 0.9035, 0.7106, 0.2655], ["Be", 0.1047, 0.5446, 0.3774], ["Be", 0.4904, 0.6584, 0.6904], ["O", 0.4141, 0.861, 0.1148], ["O", 0.5935, 0.7109, 0.4022], ["O", 0.3201, 0.9101, 0.6872], ["Be", 0.3497, 0.9258, 0.5519], ["Be", 0.6496, 0.6303, 0.8851], ["O", 0.1104, 0.8306, 0.1149], ["Zr", 0.904, 0.0204, 0.6739], ["O", 0.9463, 0.4864, 0.1174], ["O", 0.3115, 0.2051, 0.0214], ["O", 0.6799, 0.1719, 0.4169], ["Be", 0.2757, 0.6259, 0.344], ["O", 0.2848, 0.1514, 0.7645], ["Be", 0.9107, 0.7013, 0.4075], ["O", 0.0866, 0.014, 0.6155], ["O", 0.5625, 0.7811, 0.6546], ["O", 0.0512, 0.1424, 0.8397], ["Be", 0.4241, 0.5865, 0.8642], ["Be", 0.3316, 0.8147, 0.7965], ["Be", 0.835, 0.7674, 0.5905], ["Zr", 0.8368, 0.8794, 0.9662], ["Be", 0.9174, 0.943, 0.4054], ["Be", 0.7071, 0.961, 0.2169], ["O", 0.6575, 0.4771, 0.4744], ["O", 0.4749, 0.897, 0.4835], ["Be", 0.0548, 0.1208, 0.308], ["Be", 0.2355, 0.5348, 0.1453], ["Be", 0.6067, 0.4329, 0.7289], ["O", 0.0779, 0.4067, 0.3405], ["O", 0.9482, 0.8243, 0.4929], ["O", 0.1431, 0.7138, 0.6267], ["O", 0.7571, 0.3701, 0.1948], ["O", 0.1748, 0.5695, 0.0316], ["O", 0.5505, 0.516, 0.259], ["O", 0.4311, 0.626, 0.5645], ["O", 0.2693, 0.9593, 0.4471], ["O", 0.7422, 0.437, 0.696], ["O", 0.2019, 0.0091, 0.974], ["O", 0.9127, 0.1613, 0.2865], ["O", 0.5218, 0.3143, 0.721], ["O", 0.9729, 0.8955, 0.8078], ["Zr", 0.2621, 0.5712, 0.6399], ["Be", 0.5479, 0.1719, 0.723], ["O", 0.7379, 0.0904, 0.163], ["Zr", 0.0357, 0.7026, 0.798], ["Zr", 0.0385, 0.3265, 0.7665], ["Zr", 0.8442, 0.4758, 0.5566], ["O", 0.782, 0.9086, 0.3431], ["O", 0.3404, 0.0592, 0.2104], ["Zr", 0.6557, 0.9979, 0.4694], ["Zr", 0.3964, 0.0272, 0.0165], ["O", 0.5264, 0.249, 0.2425], ["O", 0.0323, 0.9724, 0.3101], ["O", 0.341, 0.4707, 0.8713], ["O", 0.1574, 0.3392, 0.9152], ["O", 0.1107, 0.1579, 0.4344], ["O", 0.6846, 0.5338, 0.9856], ["O", 0.9258, 0.4265, 0.8645], ["O", 0.5597, 0.567, 0.7848], ["O", 0.7662, 0.8878, 0.6396], ["Be", 0.199, 0.4872, 0.912], ["Be", 0.831, 0.1819, 0.4137], ["O", 0.1892, 0.8135, 0.8635], ["O", 0.51, 0.3339, 0.9871], ["Zr", 0.6469, 0.3507, 0.3418], ["O", 0.8711, 0.1939, 0.7304], ["Be", 0.0316, 0.9343, 0.176], ["O", 0.3855, 0.7081, 0.3151], ["Be", 0.6701, 0.6163, 0.4566], ["Be", 0.1645, 0.8717, 0.9918], ["Zr", 0.8102, 0.3982, 0.0039], ["Be", 0.8008, 0.7982, 0.249], ["O", 0.3648, 0.6769, 0.7737], ["O", 0.0015, 0.6054, 0.4545], ["O", 0.1693, 0.6125, 0.2552], ["O", 0.8398, 0.3399, 0.4138], ["O", 0.9342, 0.2441, 0.0691], ["Be", 0.5826, 0.206, 0.9634], ["Zr", 0.6137, 0.9091, 0.771], ["O", 0.5723, 0.9894, 0.2864], ["Zr", 0.1742, 0.0042, 0.773], ["Be", 0.0261, 0.7108, 0.5547], ["Zr", 0.0289, 0.6544, 0.1231]]}, "run_times": ["r²SCAN and HSE06 on the channel's crystal in our DFT code (8 atoms): 28 s on 16 vCPUs (AMD EPYC).", "melt, quench and vibrations of the glass with PET-MAD, 6 runs (120 atoms): 2,564 to 3,360 s each on 4 vCPUs (AMD EPYC).", "r²SCAN relaxation of the glass in our DFT code, 6 runs (120 atoms): 174 to 343 s each on 16 vCPUs (AMD EPYC, Intel Xeon).", "levels of the glass in our DFT code, once with HSE06 and twice with dielectric-dependent PBE0, 6 runs (120 atoms): 174 to 747 s each on 16 vCPUs (AMD EPYC, Intel Xeon).", "melt and quench of the insulator on the channel with PET-MAD, 10 runs (268 atoms): 1,334 to 3,686 s each on 16 vCPUs (AMD EPYC).", "r²SCAN relaxation of the stack in our DFT code, 10 runs (268 atoms): 171 to 715 s each on 16 vCPUs (AMD EPYC, Intel Xeon)."]}